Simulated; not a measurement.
{"formula": "Ca2RhPtP2", "space_group": "Pmc2_1", "property": "optical response and colour of a metal", "method": {"name": "r²SCAN", "program": "dft", "known_error": "In our tests on 21 metals, its reflectance near 633 nm missed the measured one by 4 percentage points in the median, but by 19 to 28 in copper, TiN and AuAl₂, and in an earlier test by 38 in VN."}, "notes": ["The spectrum is that of independent particles, without local fields or spin–orbit coupling. The free electrons' damping isn't calculated, but taken as 0.1 eV. The transitions between bands are smeared by 0.1 eV, and their lifetimes, which would smooth peaks and dips, are left out.", "A reflectance is a flat surface's at normal incidence, and the colour is that of its mirror reflection in daylight. They and ε are means over polarisations. The film is free-standing and has that mean ε, and the sunlight is AM1.5G. The sphere is far smaller than the wavelength, and a value for a range is a mean over photon energy.", "The lowest plasmon is taken as the first energy at which ε₁ rises through zero with an ε₂ under 2, or under 5 if that zero is sharp. The strongest peak of energy loss can lie far higher. Over 8 eV ε₁ often grazes zero, so the plasmon can be many eV wide, and another zero could have counted. Its energy hasn't been tested against measurement."], "structure": {"cell": {"a": 4.313, "b": 8.272, "c": 6.553}, "sites": [["Ca", "2a", 0, 0.0894, 0], ["Ca", "2a", 0, 0.3676, 0.4472], ["Rh", "2b", 0.5, 0.1551, 0.6886], ["Pt", "2b", 0.5, 0.3375, 0.0842], ["P", "2b", 0.5, 0.1177, 0.3262], ["P", "2b", 0.5, 0.418, 0.7522]], "relaxed_in": "r²SCAN", "starting_structure": "a calculated one, made by putting other elements into a structure from the Materials Project or the Crystallography Open Database and relaxing it with the learned potential PET-OMat"}, "values": {"unscreened_plasma_energy_of_free_electrons_eV": 2.67, "least_unscreened_plasma_energy_over_polarisations_eV": 1.94, "polarisation_of_plasmon_and_onset": "along b", "lowest_plasmon_eV": 16.47, "interband_onset_eV": null, "reflectance_percent": {"450 nm": 44, "550 nm": 46, "633 nm": 44, "650 nm": 45}, "permittivity_at_633_nm": {"ε1": 6.0, "ε2": 14}, "interband_ε2": {"0.5 eV": 19, "0.75 eV": 9.0, "1 eV": 5.9, "1.25 eV": 11, "1.5 eV": 17, "2 eV": 14, "3 eV": 9.3, "5 eV": 5.7}, "colour_CIELAB": {"L*": 73, "a*": -2, "b*": 2, "C*": 3}, "sunlight_absorbed_by_an_opaque_piece_percent": 57, "daylight_through_a_10_nm_film_percent": 31, "width_of_hyperbolic_range_eV": 0.0, "absorption_of_a_small_sphere_in_water_um2_per_um3": {"400 to 700 nm": 15, "700 to 1350 nm": 3.5}, "mean_interband_ε2_from_800_to_2500_nm": 11}, "ground_state": {"method": "r²SCAN", "program": "dft", "energy_above_hull_meV_per_atom": 39, "magnetic_order": "none"}, "notes_on_the_results": {"notes": ["The free electrons' plasma energy is 2.67 eV (1.9 along a, 3.4 along b and 2.5 along c). The plasmon is given for light polarised along b, where the crystal conducts best. That polarisation's ε₁ first rises through zero at 1.06 eV, but with an ε₂ of 12 that is too damped to count as a plasmon. The lowest zero that is sharp, or has little loss, is the plasmon at 16.47 eV. By axis, the lowest plasmons are: 0.71 eV along a, none under 8 eV (a zero at 1.06 eV is too damped) along b and none under 8 eV (a zero at 0.65 eV is too damped) along c.", "Up to 8 eV, the mean ε₂ of the transitions between bands has a local peak of 18 at 1.6 eV. For light polarised along b, the ε₂ of the transitions between bands is already over 1 at 0.3 eV, the lowest energy that is looked at, so no onset is given. A clear window, in which it stays under 1 just above the plasmon, is looked for only where the plasmon lies under 5 eV.", "At 633 nm, by axis, ε is 11 + 3.1i along a, −0.85 + 16i along b and 7.8 + 24i along c. Depending on the polarisation, it reflects 30% along a, 51% along b and 52% along c, a contrast of 23 points by the unrounded values.", "Between 0.5 and 5 eV, a small sphere of it in water absorbs with its most prominent peak at 0.62 eV, where its cross-section for each volume is 11 μm² per μm³ and ε is −3.1 + 2.5i for the polarisation that absorbs most. By 5 eV that cross-section has risen further, to 50. The sphere's plasmon needs ε₁ near −3.5 and a small ε₂.", "From 1.63 eV to 3.53 eV, ε₁ is negative for one polarisation and positive for another, and that is the widest of several such stretches. But to count as hyperbolic it has to be larger in size than ε₂ in both, and no such range is 0.05 eV wide. Within that stretch it comes nearest at 2.88 eV, where ε is 5.8 + 8.8i along a, 0.59 + 11i along b and −3.8 + 11i along c."]}, "run_times": {"this_property": ["r²SCAN single point with independent-particle optics (12 atoms, 240 k-points, 60-point k-mesh for the optics, 174 bands, k·p interpolation between the k-points): 2.2 min on 4 vCPUs (AMD EPYC)."]}}